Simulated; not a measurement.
{"formula": "ZrSe3", "space_group": "P2_1/m", "property": "permittivity and refractive index", "units": {}, "notes": ["The starting structure is a measured one from the Crystallography Open Database, with 8 atoms in the primitive cell.", "A method without structure_from relaxed the crystal itself. Its time sums all of its runs on this crystal, with any search of magnetic orders. A method with structure_from starts from that ground state, whose runs its time leaves out, and so does one with relaxed_again_from, which then relaxes the crystal by its own method. Runs on elements and free atoms, which many crystals share, are mostly left out too. Machines differ, so like runs' times can differ severalfold. K-points are counted before symmetry."], "notes_on_several_methods": [{"methods": ["HSE06", "PBE0", "r²SCAN0", "r²SCANh"], "note": "The force constants come from a coarser k-mesh than usual, and are corrected by the change that r²SCAN shows between the two."}, {"methods": ["HSE06", "PBE0", "r²SCAN0", "r²SCANh"], "note": "Those differ slightly, which adds to the error of any difference between the runs, and can by itself fail a check."}], "caution": "Some of these results are doubtful; see the notes after them.", "calculated": {"GGAs": [{"method": "BLYP", "program": "dft", "structure_from": "BLYP", "calculation": "the dielectric response", "qualified_as": {"refractive index": "of the electrons alone, at long wavelengths", "birefringence": "of the electrons alone, at long wavelengths; in size"}, "caution": "Some of these results are doubtful; see the notes after them.", "values": {"static permittivity": 7.81, "electronic permittivity": 5.26, "refractive index": 2.29, "birefringence": 1.2}, "details": {"static permittivity": "a mean over directions, with 8.53 along a, 12.8 across it in the plane of a and b, and 2.07 normal to that of the calculated P2_1/m cell", "electronic permittivity": "a mean over directions, with 6.82 along a, 6.92 across it in the plane of a and b, and 2.04 normal to that of the calculated P2_1/m cell", "refractive index": "a mean over directions, with 2.61 along a, 2.63 across it in the plane of a and b, and 1.43 normal to that of the calculated P2_1/m cell"}, "vCPU_hours": 0.32, "longest_run": "BLYP DFPT Γ-point phonons, permittivity and Born charges with their ground state (8 atoms, 70 k-points, further k-points of its own for the field's response): 71 s on 16 vCPUs (Intel Xeon)", "notes_on_the_results": {"notes": ["Its relaxation moved far from the starting structure, so its bonding may differ from the real crystal's.", "In BLYP, whose gaps are usually too narrow, the least direct gap is only 0.84 eV, so the index and the figures that follow from it may be too large.", "Its layers, chains or molecules are all but unbound in this functional, so its volume probably depends on where the relaxation stopped."]}}, {"method": "PBE", "program": "dft", "structure_from": "PBE", "calculation": "the dielectric response", "qualified_as": {"refractive index": "of the electrons alone, at long wavelengths", "birefringence": "of the electrons alone, at long wavelengths; in size"}, "caution": "Some of these results are doubtful; see the notes after them.", "values": {"static permittivity": 12.8, "electronic permittivity": 9.38, "refractive index": 3.06, "birefringence": 1.27}, "details": {"static permittivity": "a mean over directions, with 14.2 along a, 19 across it in the plane of a and b, and 5.16 normal to that of the calculated P2_1/m cell", "electronic permittivity": "a mean over directions, with 12.2 along a, 11.1 across it in the plane of a and b, and 4.93 normal to that of the calculated P2_1/m cell", "refractive index": "a mean over directions, with 3.49 along a, 3.33 across it in the plane of a and b, and 2.22 normal to that of the calculated P2_1/m cell"}, "vCPU_hours": 1.7, "longest_run": "PBE DFPT Γ-point phonons, permittivity and Born charges with their ground state (8 atoms, 180 k-points, 1,152-point k-mesh for the field's response in a reduced basis, 1,680-point k-mesh for the sum of the electric susceptibility): 6.5 min on 16 vCPUs (Intel Xeon)", "notes_on_the_results": {"notes": ["In PBE, whose gaps are usually too narrow, the least direct gap is only 0.62 eV, so the index and the figures that follow from it may be too large."]}}, {"method": "PBEsol", "program": "dft", "structure_from": "r²SCAN+rVV10", "calculation": "the electrons' response", "qualified_as": {"electronic permittivity": "on the structure from r²SCAN+rVV10", "refractive index": "on the structure from r²SCAN+rVV10, of the electrons alone, at long wavelengths", "birefringence": "on the structure from r²SCAN+rVV10, of the electrons alone, at long wavelengths; in size"}, "values": {"electronic permittivity": 11.2, "refractive index": 3.35, "birefringence": 0.99}, "details": {"electronic permittivity": "a mean over directions, with 13.7 along a, 12.7 across it in the plane of a and b, and 7.33 normal to that of the calculated P2_1/m cell", "refractive index": "a mean over directions, with 3.7 along a, 3.57 across it in the plane of a and b, and 2.71 normal to that of the calculated P2_1/m cell"}, "vCPU_hours": 0.56, "longest_run": "PBEsol DFPT permittivity and Born charges with their ground state (8 atoms, 120 k-points, 512-point k-mesh for the density and further k-points of its own for the field's response): 1.9 min on 16 vCPUs (Intel Xeon)"}, {"method": "revPBE", "program": "dft", "structure_from": "revPBE", "calculation": "the dielectric response", "qualified_as": {"refractive index": "of the electrons alone, at long wavelengths", "birefringence": "of the electrons alone, at long wavelengths; in size"}, "caution": "Some of these results are doubtful; see the notes after them.", "values": {"static permittivity": 9.97, "electronic permittivity": 7.02, "refractive index": 2.65, "birefringence": 1.3}, "details": {"static permittivity": "a mean over directions, with 10.8 along a, 16 along b and 3.03 along c of the calculated Pmmn cell", "electronic permittivity": "a mean over directions, with 9.09 along a, 9.02 along b and 2.96 along c of the calculated Pmmn cell", "refractive index": "a mean over directions, with 3.01 along a, 3 along b and 1.72 along c of the calculated Pmmn cell"}, "vCPU_hours": 0.36, "longest_run": "revPBE DFPT Γ-point phonons, permittivity and Born charges with their ground state (8 atoms, 140 k-points, 528-point k-mesh for the density and further k-points of its own for the field's response): 81 s on 16 vCPUs (AMD EPYC)", "notes_on_the_results": {"notes": ["Its relaxed structure has space group Pmmn, to within 0.1 Å.", "In revPBE, whose gaps are usually too narrow, the least direct gap is only 0.76 eV, so the index and the figures that follow from it may be too large.", "Its layers, chains or molecules are all but unbound in this functional, so its volume probably depends on where the relaxation stopped."]}}, {"method": "RPBE", "program": "dft", "structure_from": "RPBE", "calculation": "the dielectric response", "qualified_as": {"refractive index": "of the electrons alone, at long wavelengths", "birefringence": "of the electrons alone, at long wavelengths; in size"}, "caution": "Some of these results are doubtful; see the notes after them.", "values": {"static permittivity": 10.7, "electronic permittivity": 7.39, "refractive index": 2.72, "birefringence": 1.22}, "details": {"static permittivity": "a mean over directions, with 17.1 along a, 11.3 along b and 3.56 along c of the calculated Pmmn cell", "electronic permittivity": "a mean over directions, with 9.45 along a, 9.28 along b and 3.44 along c of the calculated Pmmn cell", "refractive index": "a mean over directions, with 3.07 along a, 3.05 along b and 1.85 along c of the calculated Pmmn cell"}, "vCPU_hours": 1.4, "longest_run": "RPBE DFPT Γ-point phonons, permittivity and Born charges with their ground state (8 atoms, 160 k-points, 700-point k-mesh for the density and further k-points of its own for the field's response): 5.1 min on 16 vCPUs (Intel Xeon)", "notes_on_the_results": {"notes": ["Its relaxed structure has space group Pmmn.", "In RPBE, whose gaps are usually too narrow, the least direct gap is only 0.75 eV, so the index and the figures that follow from it may be too large.", "Its layers, chains or molecules are all but unbound in this functional, so its volume probably depends on where the relaxation stopped."]}}], "meta-GGAs": [{"method": "r²SCAN", "program": "dft", "structure_from": "r²SCAN+rVV10", "calculation": "the dielectric response", "qualified_as": {"refractive index": "of the electrons alone, at long wavelengths", "birefringence": "of the electrons alone, at long wavelengths; in size"}, "caution": "Some of these results are doubtful; see the notes after them.", "values": {"electronic permittivity": 9.3, "refractive index": 3.05, "birefringence": 0.822}, "details": {"electronic permittivity": "a mean over directions, with 11.2 along a, 10.3 across it in the plane of a and b, and 6.38 normal to that of the calculated P2_1/m cell", "refractive index": "a mean over directions, with 3.35 along a, 3.21 across it in the plane of a and b, and 2.53 normal to that of the calculated P2_1/m cell"}, "vCPU_hours": 0.75, "longest_run": "r²SCAN DFPT permittivity and Born charges with their ground state (8 atoms, 120 k-points, 480-point k-mesh for the density and further k-points of its own for the field's response): 1.9 min on 16 vCPUs (AMD EPYC)", "time_is_shared_with": ["r²SCAN+rVV10"], "notes_on_the_results": {"notes": ["In r²SCAN, whose gaps are usually too narrow, the least direct gap is only 0.90 eV, so the index and the figures that follow from it may be too large."]}}, {"method": "r²SCAN", "program": "dft", "structure_from": "r²SCAN", "calculation": "the dielectric response", "qualified_as": {"refractive index": "of the electrons alone, at long wavelengths", "birefringence": "of the electrons alone, at long wavelengths; in size"}, "caution": "Some of these results are doubtful; see the notes after them.", "values": {"static permittivity": 11.8, "electronic permittivity": 8.57, "refractive index": 2.93, "birefringence": 0.802}, "details": {"static permittivity": "a mean over directions, with 12.3 along a, 17.1 across it in the plane of a and b, and 6.09 normal to that of the calculated P2_1/m cell", "electronic permittivity": "a mean over directions, with 10.2 along a, 9.85 across it in the plane of a and b, and 5.69 normal to that of the calculated P2_1/m cell", "refractive index": "a mean over directions, with 3.19 along a, 3.14 across it in the plane of a and b, and 2.39 normal to that of the calculated P2_1/m cell"}, "vCPU_hours": 3.5, "longest_run": "r²SCAN DFPT Γ-point phonons, permittivity and Born charges with their ground state (8 atoms, 120 k-points, 540-point k-mesh for the density and further k-points of its own for the field's response): 13 min on 16 vCPUs (Intel Xeon)", "notes_on_the_results": {"notes": ["In r²SCAN, whose gaps are usually too narrow, the least direct gap is only 1.04 eV, so the index and the figures that follow from it may be too large."]}}, {"method": "r²SCAN", "program": "dft", "structure_from": "r²SCAN+D4", "calculation": "the dielectric response", "qualified_as": {"refractive index": "of the electrons alone, at long wavelengths", "birefringence": "of the electrons alone, at long wavelengths; in size"}, "caution": "Some of these results are doubtful; see the notes after them.", "values": {"electronic permittivity": 9.03, "refractive index": 3.0, "birefringence": 0.806}, "details": {"electronic permittivity": "a mean over directions, with 10.8 along a, 10.1 across it in the plane of a and b, and 6.15 normal to that of the calculated P2_1/m cell", "refractive index": "a mean over directions, with 3.29 along a, 3.18 across it in the plane of a and b, and 2.48 normal to that of the calculated P2_1/m cell"}, "vCPU_hours": 2.1, "longest_run": "r²SCAN DFPT permittivity and Born charges with their ground state (8 atoms, 120 k-points, 540-point k-mesh for the density and further k-points of its own for the field's response): 5.7 min on 16 vCPUs (Intel Xeon)", "time_is_shared_with": ["r²SCAN+D4"], "notes_on_the_results": {"notes": ["In r²SCAN, whose gaps are usually too narrow, the least direct gap is only 0.98 eV, so the index and the figures that follow from it may be too large."]}}, {"method": "r²SCAN+D3", "program": "dft", "structure_from": "r²SCAN+D3", "calculation": "the dielectric response", "qualified_as": {"refractive index": "of the electrons alone, at long wavelengths", "birefringence": "of the electrons alone, at long wavelengths; in size"}, "caution": "Some of these results are doubtful; see the notes after them.", "values": {"static permittivity": 12.5, "electronic permittivity": 9.33, "refractive index": 3.05, "birefringence": 0.821}, "details": {"static permittivity": "a mean over directions, with 13.3 along a, 17.4 across it in the plane of a and b, and 6.89 normal to that of the calculated P2_1/m cell", "electronic permittivity": "a mean over directions, with 11.2 along a, 10.3 across it in the plane of a and b, and 6.41 normal to that of the calculated P2_1/m cell", "refractive index": "a mean over directions, with 3.35 along a, 3.21 across it in the plane of a and b, and 2.53 normal to that of the calculated P2_1/m cell"}, "vCPU_hours": 0.63, "longest_run": "r²SCAN+D3 DFPT Γ-point phonons, permittivity and Born charges with their ground state (8 atoms, 120 k-points, 480-point k-mesh for the density and further k-points of its own for the field's response): 2.4 min on 16 vCPUs (AMD EPYC)", "notes_on_the_results": {"notes": ["In r²SCAN+D3, whose gaps are usually too narrow, the least direct gap is only 0.91 eV, so the index and the figures that follow from it may be too large."]}}, {"method": "r²SCAN+D4", "program": "dft", "structure_from": "r²SCAN+D4", "calculation": "the dielectric response", "caution": "Some of these results are doubtful; see the notes after them.", "values": {"static permittivity": 12.2}, "details": {"static permittivity": "a mean over directions, with 12.9 along a, 17.3 across it in the plane of a and b, and 6.6 normal to that of the calculated P2_1/m cell"}, "vCPU_hours": 2.1, "longest_run": "r²SCAN DFPT permittivity and Born charges with their ground state (8 atoms, 120 k-points, 540-point k-mesh for the density and further k-points of its own for the field's response): 5.7 min on 16 vCPUs (Intel Xeon)", "time_is_shared_with": ["r²SCAN"], "notes_on_the_results": {"notes": ["In r²SCAN, whose gaps are usually too narrow, the least direct gap is only 0.98 eV, so the index and the figures that follow from it may be too large."]}}, {"method": "r²SCAN+rVV10", "program": "dft", "structure_from": "r²SCAN+rVV10", "calculation": "the dielectric response", "caution": "Some of these results are doubtful; see the notes after them.", "values": {"static permittivity": 12.5}, "details": {"static permittivity": "a mean over directions, with 13.3 along a, 17.4 across it in the plane of a and b, and 6.86 normal to that of the calculated P2_1/m cell"}, "vCPU_hours": 0.75, "longest_run": "r²SCAN DFPT permittivity and Born charges with their ground state (8 atoms, 120 k-points, 480-point k-mesh for the density and further k-points of its own for the field's response): 1.9 min on 16 vCPUs (AMD EPYC)", "time_is_shared_with": ["r²SCAN"], "notes_on_the_results": {"notes": ["In r²SCAN, whose gaps are usually too narrow, the least direct gap is only 0.90 eV, so the index and the figures that follow from it may be too large."]}}, {"method": "r²SCAN+rVV10 with independent particles and r²SCAN+rVV10's gap", "program": "dft", "structure_from": "r²SCAN+rVV10", "calculation": "an absorption spectrum", "qualified_as": {"electronic permittivity": "a mean over directions", "refractive index": "at long wavelengths; a mean over directions", "birefringence": "at long wavelengths; in size"}, "values": {"electronic permittivity": 10.6, "refractive index": 3.26, "birefringence": 0.673}, "vCPU_hours": 0.88, "longest_run": "r²SCAN+rVV10 single point with independent-particle optics (8 atoms, 168 k-points, 46 empty bands): 12 min on 4 vCPUs (Intel Xeon)"}], "hybrid functionals": [{"method": "HSE06", "program": "dft", "structure_from": "HSE06", "calculation": "the dielectric response", "qualified_as": {"refractive index": "of the electrons alone, at long wavelengths", "birefringence": "of the electrons alone, at long wavelengths; in size"}, "values": {"static permittivity": 10.3, "electronic permittivity": 7.47, "refractive index": 2.73, "birefringence": 0.812}, "details": {"static permittivity": "a mean over directions, with 10.9 along a, 15 across it in the plane of a and b, and 5.01 normal to that of the calculated P2_1/m cell", "electronic permittivity": "a mean over directions, with 8.93 along a, 8.75 across it in the plane of a and b, and 4.74 normal to that of the calculated P2_1/m cell", "refractive index": "a mean over directions, with 2.99 along a, 2.96 across it in the plane of a and b, and 2.18 normal to that of the calculated P2_1/m cell"}, "vCPU_hours": 28, "longest_run": "HSE06 DFPT permittivity and Born charges with their ground state (8 atoms, 189 k-points, 1,008-point k-mesh for the field's response in a reduced basis, 1,344-point k-mesh for the sum of the electric susceptibility, 24-point k-mesh for the exact exchange in that response): 41 min on 32 vCPUs (AMD EPYC)"}, {"method": "PBE0", "program": "dft", "structure_from": "PBE0", "calculation": "the dielectric response", "qualified_as": {"refractive index": "of the electrons alone, at long wavelengths", "birefringence": "of the electrons alone, at long wavelengths; in size"}, "caution": "Some of these results are doubtful; see the notes after them.", "values": {"static permittivity": 10.1, "electronic permittivity": 7.31, "refractive index": 2.7, "birefringence": 0.773}, "details": {"static permittivity": "a mean over directions, with 10.6 along a, 14.8 across it in the plane of a and b, and 5.01 normal to that of the calculated P2_1/m cell", "electronic permittivity": "a mean over directions, with 8.68 along a, 8.55 across it in the plane of a and b, and 4.72 normal to that of the calculated P2_1/m cell", "refractive index": "a mean over directions, with 2.95 along a, 2.92 across it in the plane of a and b, and 2.17 normal to that of the calculated P2_1/m cell"}, "vCPU_hours": 13, "longest_run": "PBE0 DFPT permittivity and Born charges with their ground state (8 atoms, 189 k-points): 13 min on 32 vCPUs (AMD EPYC)", "notes_on_the_results": {"notes": ["The field's k-mesh was a little too coarse. So the response is corrected by two thirds of the change that r²SCAN shows from that mesh to a converged one, since HSE06's electronic permittivity changed by about that share in our tests."]}}, {"method": "r²SCAN+rVV10 with independent particles and HSE06's gap", "program": "dft", "structure_from": "r²SCAN+rVV10", "calculation": "an absorption spectrum", "qualified_as": {"electronic permittivity": "a mean over directions", "refractive index": "at long wavelengths; a mean over directions", "birefringence": "at long wavelengths; in size"}, "values": {"electronic permittivity": 9.57, "refractive index": 3.09, "birefringence": 0.598}, "vCPU_hours": 1.3, "longest_run": "r²SCAN+rVV10 single point with independent-particle optics (8 atoms, 168 k-points, 46 empty bands): 16 min on 4 vCPUs (Intel Xeon)"}, {"method": "r²SCAN0", "program": "dft", "structure_from": "r²SCAN0", "calculation": "the dielectric response", "qualified_as": {"refractive index": "of the electrons alone, at long wavelengths", "birefringence": "of the electrons alone, at long wavelengths; in size"}, "caution": "Some of these results are doubtful; see the notes after them.", "values": {"static permittivity": 10.3, "electronic permittivity": 7.27, "refractive index": 2.7, "birefringence": 0.614}, "details": {"static permittivity": "a mean over directions, with 10.6 along a, 14.7 across it in the plane of a and b, and 5.6 normal to that of the calculated P2_1/m cell", "electronic permittivity": "a mean over directions, with 8.3 along a, 8.34 across it in the plane of a and b, and 5.17 normal to that of the calculated P2_1/m cell", "refractive index": "a mean over directions, with 2.88 along a, 2.89 across it in the plane of a and b, and 2.27 normal to that of the calculated P2_1/m cell"}, "vCPU_hours": 15, "longest_run": "r²SCAN0 DFPT permittivity and Born charges with their ground state (8 atoms, 189 k-points): 19 min on 32 vCPUs (Intel Xeon)", "notes_on_the_results": {"notes": ["The field's k-mesh was a little too coarse. So the response is corrected by two thirds of the change that r²SCAN shows from that mesh to a converged one, since HSE06's electronic permittivity changed by about that share in our tests."]}}, {"method": "r²SCANh", "program": "dft", "structure_from": "r²SCANh", "calculation": "the dielectric response", "qualified_as": {"refractive index": "of the electrons alone, at long wavelengths", "birefringence": "of the electrons alone, at long wavelengths; in size"}, "caution": "Some of these results are doubtful; see the notes after them.", "values": {"static permittivity": 11.0, "electronic permittivity": 7.87, "refractive index": 2.81, "birefringence": 0.687}, "details": {"static permittivity": "a mean over directions, with 11.3 along a, 15.9 across it in the plane of a and b, and 5.83 normal to that of the calculated P2_1/m cell", "electronic permittivity": "a mean over directions, with 9.1 along a, 9.09 across it in the plane of a and b, and 5.43 normal to that of the calculated P2_1/m cell", "refractive index": "a mean over directions, with 3.02 along a, 3.01 across it in the plane of a and b, and 2.33 normal to that of the calculated P2_1/m cell"}, "vCPU_hours": 19, "longest_run": "r²SCANh DFPT permittivity and Born charges with their ground state (8 atoms, 189 k-points): 24 min on 32 vCPUs (AMD EPYC)", "notes_on_the_results": {"notes": ["The field's k-mesh was a little too coarse. So the response is corrected by two thirds of the change that r²SCAN shows from that mesh to a converged one, since HSE06's electronic permittivity changed by about that share in our tests."]}}], "GW and the Bethe–Salpeter equation": [{"method": "r²SCAN+rVV10 with independent particles and G₀W₀'s gap", "program": "dft", "structure_from": "r²SCAN+rVV10", "calculation": "an absorption spectrum", "qualified_as": {"electronic permittivity": "a mean over directions", "refractive index": "at long wavelengths; a mean over directions", "birefringence": "at long wavelengths; in size"}, "notes": ["A shift to G₀W₀'s gap, with no excitons to draw the absorption back down, tends to make the index and its dispersion too low, most where the gap is wide."], "values": {"electronic permittivity": 9.23, "refractive index": 3.04, "birefringence": 0.575}, "vCPU_hours": 2.0, "longest_run": "r²SCAN+rVV10 single point with independent-particle optics (8 atoms, 168 k-points, 46 empty bands): 17 min on 4 vCPUs (Intel Xeon)"}]}, "without_a_value": [{"methods": ["a repeat of the dielectric response, on r²SCAN+rVV10"], "why": "It ran, and gave no value of this that we count."}, {"methods": ["the dielectric response, on HSE06+D3", "the dielectric response, on HSEsol", "the electrons' response (functional: hse06)"], "why": "It ran, and gave no value of this that we count. Its report says: This tool's values are printed only as calculated, and are too unsure to count as results. The response to a field didn't converge with the k-points of our usual mesh, and no finer one was run."}, {"methods": ["the dielectric response, on B3LYP"], "why": "It ran, and gave no value of this that we count. Its report says: This tool's values are printed only as calculated, and are too unsure to count as results. The response to a field didn't converge with the k-points of our usual mesh, and a run on a finer one gave no result. "}, {"methods": ["the dielectric response, on LDA"], "why": "Our set-up doesn't run it: A permittivity needs an insulator, and this crystal has no gap, or almost none. That goes by its ground state in LDA, and not by the real crystal."}, {"methods": ["the dielectric response, on PBEsol"], "why": "Our set-up doesn't run it: A permittivity needs an insulator, and this crystal has no gap, or almost none. That goes by its ground state in PBEsol, and not by the real crystal."}, {"methods": ["the dielectric response, on revPBE+D3"], "why": "Our set-up doesn't run it: A permittivity needs an insulator, and this crystal has no gap, or almost none. That goes by its ground state in revPBE+D3, and not by the real crystal."}, {"methods": ["the dielectric response, on PBE+D3"], "why": "Our set-up doesn't run it: A permittivity needs an insulator, and this crystal has no gap, or almost none. That goes by its ground state in PBE+D3, and not by the real crystal."}], "notes_on_the_results": {"notes_on_several_methods": [{"methods": ["BLYP", "revPBE", "RPBE", "r²SCAN, on the structure from r²SCAN", "r²SCAN+D3"], "note": "The k-mesh may be coarse for the vibrations. It wasn't refined further, since a small error in their forces would change the static permittivity by under 4%."}]}}